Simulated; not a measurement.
{"property": "how strain changes a hop's barrier", "host": "wurtzite GaN", "formula": "GaN", "defect": "In on a site of Ga paired with a vacancy of Ga", "symbol": "In_Ga–v_Ga", "method": "Plane-wave PAW DFT, in a supercell of 156 sites with one k-point away from Γ, Gaussian smearing of 0.01 eV and no symmetry, at 0 K and without vibrations, dispersion or spin–orbit coupling. The starts are the lowest form and the highest saddle of the lowest path for long-range travel that a search with elastic bands had found in r²SCAN, without strain and with an older build. That path keeps the vacancy within 4.5 Å of the guest. r²SCAN relaxed the atoms to 0.005 eV/Å without strain, and to 0.01 at each strain of the series. The saddle, to twice those forces, came from a minimum-mode search that tested its curvature and order once but not its ends, and was mostly followed by relaxations across that mode and our own Newton steps along it. HSE06 and PBEsol each moved the atoms again, without strain. Each method has its own lattice and elastic constants, and its cutoff's middle is 570 eV in r²SCAN, 510 eV in HSE06 and 510 eV in PBEsol. Each relaxed cell was searched for lower electronic states. A strained one starts from the unstrained structure and magnetic order, so another form may come lower under strain. Dipoles come from the stress less the perfect supercell's, averaged over the defect's own symmetry. Charged formation energies have Kumagai and Oba's correction, with r²SCAN's static permittivity and its slope in the strain. Their dipoles take the band edge's own slope, in place of the program's estimated offset. A barrier is a plain difference of energies.", "known_error": "This kind missed its check against measurements. The main methods missed five measured migration volumes, all small, by 93% of their mean size on average. Only one was in a host with a gap, germanium, where r²SCAN has the right sign but over twice the size. No saddle's anisotropy was checked. A migration volume can depend on the supercell's size, mostly in oxides and Ge. In r²SCAN a larger supercell changed 13 of 77 migration volumes by over 10% and 0.5 Å³, with a median of 19% among those. Ten of them were among the 32 in oxides, and two among the five in Ge.", "definitions": "Strain and stress are positive in tension. The conventional cell's a lies along x and its b in the plane of x and y, and tensors are listed as xx, yy, zz, yz, xz and xy. The elastic dipole is minus the formation energy's slope in the strain, with the atoms' chemical potentials fixed. The relaxation volume is that energy's slope in the pressure, where 1 Å³ is 6.24 meV/GPa. It's the crystal's change of volume at a fixed number of sites. An atom's listed neighbours are only its nearest, and may leave out bonds that are over about a tenth longer. So these volumes and the series leave out the new site that a vacancy's atom may take elsewhere, which its formation volume and enthalpy would include. A charged defect's values depend on where its electrons go, and have the Fermi level tied to the valence band's top unless they name the conduction band. Where a strain splits either edge, dipoles and slopes take its mean. The barrier is the saddle's energy over the lowest form's, which needn't lie beside it, and leaves out the defect's formation. The migration dipole is the saddle's less the mean over the lowest form's orientations, and a positive migration volume means that pressure raises the barrier. Under biaxial strain the crystal is a film on the named plane with a free face, and under uniaxial stress a bar along the named direction with free sides, both by linear elasticity. Slopes are for the printed orientation under each equivalent plane or direction. The series takes at each sign the one that lowers the energy most, as if the defect could turn, and does so for the form and the saddle separately, so it gives the easiest copy of this hop, which needn't be enough for long-range travel. The barrier's slopes hold only while a strain splits the lowest form's orientations by less than kT.", "notes": ["Another form lay within 0.15 eV of the lowest, and could fall below it under strain.", "Another path's top lay within 0.15 eV of this saddle, and could come lower under strain.", "This charge needn't be the stable one at a given Fermi level.", "Without strain, one such path runs only within one plane, or any equivalent one, and the search found none as low that spreads further."], "host_crystal": {"space_group": "P6_3mc", "a_b_c_Å": {"r²SCAN": [3.184, 3.184, 5.184], "HSE06": [3.185, 3.185, 5.178], "PBEsol": [3.183, 3.183, 5.185]}, "volume_per_atom_Å3": {"r²SCAN": 11.38, "HSE06": 11.37, "PBEsol": 11.37}, "bulk_modulus_GPa": {"r²SCAN": 196, "HSE06": 199, "PBEsol": 189}, "elastic_constants_in_r²SCAN_GPa": {"C11": 362, "C12": 133, "C13": 94, "C33": 400, "C44": 98, "C66": 115}, "band_gap_eV": {"r²SCAN": 2.37, "HSE06": 3.22, "PBEsol": 1.89}, "gap_under_pressure_meV_per_GPa": {"r²SCAN": 35.7, "HSE06": 38.6, "PBEsol": 34.9}}, "lowest_form": {"charge": -3, "net_spin_μB": 0, "structure_in_r²SCAN": {"point_group_within_0.1_Å": "m", "in_words": "One In has 4 N at 2.10 to 2.12 Å, and lies on a site of Ga, which in the perfect crystal has 4 neighbours at a mean 1.95 Å. A site of Ga, which in the perfect crystal has 4 neighbours at a mean 1.95 Å, is empty, with 4 N at 2.14 to 2.15 Å from its middle.", "nearest_atoms_Å": ["In 1.58 -0.91 -1.29", "N -0.12 -1.92 -2.02", "N 1.61 1.06 -2.01", "N 1.61 -0.93 0.82", "N 3.32 -1.91 -1.98", "N -1.58 -1.10 0.59", "N -3.33 1.93 0.59", "N 0.17 1.92 0.60", "N -1.58 0.91 3.44"]}, "Bader_charges_and_volumes_in_r²SCAN": "In +1.57 e and 13.8 Å³; the perfect host's Ga +1.67 e and 9.2 Å³; the perfect host's N -1.67 e and 13.6 Å³", "elastic_dipole_eV": {"r²SCAN": [11.6, 11.9, 18.4, 0.0, 0.0, 0.2], "HSE06": [13.4, 13.6, 19.2, 0.0, 0.0, 0.2], "PBEsol": [10.5, 10.7, 17.6, 0.0, 0.0, 0.2]}, "relaxation_volume_Å3": {"r²SCAN": 11.4, "HSE06": 12.4, "PBEsol": 11.0}, "relaxation_volume_with_the_Fermi_level_at_the_conduction_band_Å3": {"r²SCAN": -5.7, "HSE06": -6.2, "PBEsol": -5.8}}, "saddle": {"charge": -3, "net_spin_μB": 0, "structure_in_r²SCAN": {"point_group_within_0.1_Å": "1", "in_words": "One In has 4 N at 2.08 to 2.13 Å, and lies on a site of Ga, which in the perfect crystal has 4 neighbours at a mean 1.95 Å. One Ga lies between the sites, with 1 N at 1.79 Å. A site of Ga, which in the perfect crystal has 4 neighbours at a mean 1.95 Å, is empty, with 4 N at 1.90 to 2.13 Å from its middle. A site of Ga, which in the perfect crystal has 4 neighbours at a mean 1.95 Å, is empty, with 4 N at 1.97 to 2.13 Å from its middle.", "nearest_atoms_Å": ["Ga 0.37 0.22 -0.45", "In -1.71 -0.37 1.87", "N 1.66 -0.46 -1.49", "N 0.05 -1.23 1.18", "N -0.21 2.28 -1.33", "N 1.35 1.34 1.27", "N -1.70 -0.23 -1.28", "N -3.44 -1.37 1.20", "N -1.78 1.64 1.21", "N -1.73 -0.38 4.00", "N -0.12 -3.32 -1.39", "N 3.21 2.46 -1.41"]}, "Bader_charges_and_volumes_in_r²SCAN": "In +1.56 e and 13.7 Å³; Ga +1.65 e and 9.7 Å³", "elastic_dipole_eV": {"r²SCAN": [12.5, 3.6, 15.9, 1.2, -2.5, -6.7], "HSE06": [13.9, 4.9, 16.6, 1.3, -2.6, -6.8], "PBEsol": [11.2, 2.7, 15.1, 1.1, -2.4, -6.4]}, "relaxation_volume_Å3": {"r²SCAN": 8.7, "HSE06": 9.5, "PBEsol": 8.2}, "relaxation_volume_with_the_Fermi_level_at_the_conduction_band_Å3": {"r²SCAN": -8.4, "HSE06": -9.1, "PBEsol": -8.6}}, "hop": {"largest_moves_between_its_ends": "Ga by (-1.5, -2.7, 0.0) Å", "barrier_eV": {"r²SCAN": 2.1, "HSE06": 2.18, "PBEsol": 1.95}, "migration_dipole_eV": {"r²SCAN": [0.8, -8.2, -2.5, 1.2, -2.5, -6.7], "HSE06": [0.5, -8.6, -2.7, 1.3, -2.6, -6.8], "PBEsol": [0.6, -7.9, -2.4, 1.1, -2.4, -6.4]}, "migration_volume_Å3": {"r²SCAN": -2.7, "HSE06": -2.9, "PBEsol": -2.8}, "slopes_of_the_barrier": {"meV_per_%_of_biaxial_strain": {"(0 0 1)": {"r²SCAN": 62, "HSE06": 68, "PBEsol": 61}}, "meV_per_%_of_strain_under_uniaxial_stress": {"[1 0 0]": {"r²SCAN": -38, "HSE06": -37, "PBEsol": -36}, "[1 1 0]": {"r²SCAN": 127, "HSE06": 131, "PBEsol": 122}, "[0 1 0]": {"r²SCAN": -26, "HSE06": -25, "PBEsol": -25}}}, "classical_rates_with_an_assumed_prefactor_of_1e13_per_s": {"at_400_°C": {"log10_of_hops_per_s": {"r²SCAN": -2.7, "HSE06": -3.3, "PBEsol": -1.6}, "factor_at_1_GPa_of_pressure": {"r²SCAN": 1.3, "HSE06": 1.4, "PBEsol": 1.3}, "range_of_the_methods_in_decades": 1.7}, "at_1000_°C": {"log10_of_hops_per_s": {"r²SCAN": 4.7, "HSE06": 4.4, "PBEsol": 5.3}, "factor_at_1_GPa_of_pressure": {"r²SCAN": 1.2, "HSE06": 1.2, "PBEsol": 1.2}, "range_of_the_methods_in_decades": 0.9}}}, "agreement_of_the_methods": "Each of the defect's volumes and slopes has 3 methods. Of the 9 that aren't close to zero, they agree on every sign, and their range is a median 7% of the largest size.", "series_in_r²SCAN": {"hydrostatic_pressure": {"volume_change_%": [-1.5, 0.0, 1.5], "pressure_GPa": [3.05, 0.0, -2.84], "lowest_form": {"mean_distance_from_In_to_its_4_nearest_N_Å": [2.1, 2.109, 2.118], "mean_distance_from_an_empty_site_of_Ga_to_its_neighbours_Å": [2.11, 2.143, 2.176]}, "saddle": {"mean_distance_from_In_to_its_4_nearest_N_Å": [2.101, 2.11, 2.118], "mean_distance_from_an_empty_site_of_Ga_to_its_neighbours_less_any_that_has_left_its_site_Å": [2.015, 2.037, 2.058]}, "barrier_eV": [2.049, 2.1, 2.148]}, "biaxial_strain_on_(0 0 1)": {"strain_%": [-2.0, -1.0, 0.0, 1.0, 2.0], "stress_GPa": [-9.67, -4.67, 0.0, 4.32, 8.31], "volume_change_per_unit_strain": 1.53, "lowest_form": {"mean_distance_from_In_to_its_4_nearest_N_Å": [2.091, 2.1, 2.109, 2.119, 2.129], "mean_distance_from_an_empty_site_of_Ga_to_its_neighbours_Å": [2.071, 2.106, 2.143, 2.18, 2.219]}, "saddle": {"mean_distance_from_In_to_its_4_nearest_N_Å": [2.092, 2.1, 2.11, 2.119, 2.129], "mean_distance_from_an_empty_site_of_Ga_to_its_neighbours_less_any_that_has_left_its_site_Å": [1.99, 2.013, 2.037, 2.061, 2.085]}, "barrier_eV": [1.966, 2.036, 2.1, 2.16, 2.214]}, "uniaxial_stress_along_[1 0 0]_unless_another_is_named": {"strain_%": [-1.0, 0.0, 1.0], "stress_GPa": [-3.1, 0.0, 2.98], "volume_change_per_unit_strain": 0.52, "lowest_form": {"direction": ["[1 0 0]", null, "[1 1 0]"], "mean_distance_from_In_to_its_4_nearest_N_Å": [2.106, 2.109, 2.113], "mean_distance_from_an_empty_site_of_Ga_to_its_neighbours_Å": [2.131, 2.143, 2.156]}, "saddle": {"direction": ["[1 1 0]", null, "[1 0 0]"], "mean_distance_from_In_to_its_4_nearest_N_Å": [2.107, 2.11, 2.113], "mean_distance_from_an_empty_site_of_Ga_to_its_neighbours_less_any_that_has_left_its_site_Å": [2.028, 2.037, 2.045]}, "barrier_eV": [1.973, 2.1, 2.063]}}, "run_times": ["r²SCAN relaxation and search for lower states of the perfect supercell, in the DFT code (156 atoms): 181 s on 8 vCPUs (AMD EPYC).", "r²SCAN relaxation and search for lower states, in the DFT code (155 atoms): 184 s on 8 vCPUs (AMD EPYC).", "r²SCAN relaxations and searches for lower states under strain of the perfect supercell, in the DFT code, 4 runs (156 atoms): 207 to 513 s each on 8 vCPUs (AMD EPYC).", "r²SCAN relaxations and searches for lower states under strain, in the DFT code (155 atoms): 1,455 s on 8 vCPUs (AMD EPYC).", "r²SCAN saddle search and search for lower states, in the DFT code (155 atoms): 865 s on 8 vCPUs (AMD EPYC).", "r²SCAN saddle searches and searches for lower states under strain, in the DFT code (155 atoms): 1,449 s on 8 vCPUs (AMD EPYC).", "HSE06 relaxation and search for lower states of the perfect supercell, in the DFT code (156 atoms): 30 s on one H200.", "HSE06 relaxation and search for lower states, in the DFT code (155 atoms): 35 s on one H200.", "HSE06 saddle search and search for lower states, in the DFT code (155 atoms): 28 s on one H200.", "PBEsol relaxation and search for lower states of the perfect supercell, in the DFT code (156 atoms): 77 s on 8 vCPUs (AMD EPYC).", "PBEsol relaxation and search for lower states, in the DFT code (155 atoms): 114 s on 8 vCPUs (AMD EPYC).", "PBEsol saddle search and search for lower states, in the DFT code (155 atoms): 142 s on 8 vCPUs (AMD EPYC)."]}